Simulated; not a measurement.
{"formula": "In2SiSeS2", "space_group": "P-1", "property": "infrared spectrum", "method": {"name": "r²SCAN+rVV10, from the harmonic vibrations at Γ and the Born charges, with the response to a field in r²SCAN", "program": "dft", "known_error": "In our tests of r²SCAN on 200 measured infrared and Raman lines of 41 crystals, half of the frequencies were within 1.6% and nine in ten within 7%, soft ones worst, but no intensity was compared with a measurement."}, "notes": ["By symmetry, the optical modes are 18Ag, seen in Raman spectra alone; and 15Au, seen in infrared spectra alone.", "Only a few kinds of bond are examined in naming a mode's motion, so it may also stretch others.", "The lines are at their harmonic, transverse frequencies. Stability away from Γ wasn't calculated. Intensities are areas, averaged over directions and for a mole of the formula as it's written. A relative one has the largest as 100, and is null where symmetry forbids the line. Only the main shares of the kinetic energy are given.", "The remaining notes are on the crystal's structure and ground state.", "The gap in r²SCAN+rVV10 is typically 20 to 30% too narrow, by our tests."], "structure": {"cell": {"a": 6.385, "b": 6.67, "c": 8.23, "alpha": 113.75, "beta": 93.2, "gamma": 102.16}, "sites": [["In", "2i", 0.0146, 0.3762, 0.1477], ["In", "2i", 0.2778, 0.2454, 0.6003], ["Si", "2i", 0.4501, 0.0745, 0.1806], ["Se", "2i", 0.3097, 0.7523, 0.566], ["S", "2i", 0.1277, 0.0224, 0.2253], ["S", "2i", 0.5015, 0.7538, 0.995]], "relaxed_in": "r²SCAN+rVV10", "starting_structure": "a calculated one from the Open Quantum Materials Database"}, "values": {"infrared_active_lines": 15, "strongest_line_cm-1": 446, "its_intensity_km_per_mol": 622, "total_intensity_km_per_mol": 2231, "highest_polar_longitudinal_frequency_cm-1": 546, "lines": [{"frequency_cm-1": 24, "symmetry": "Au", "relative_intensity": 13, "raman_active": false, "kinetic_energy": "In 67%, Se 23%"}, {"frequency_cm-1": 30, "symmetry": "Ag", "relative_intensity": null, "raman_active": true, "kinetic_energy": "In 98%"}, {"frequency_cm-1": 42, "symmetry": "Au", "relative_intensity": 29, "raman_active": false, "kinetic_energy": "In 49%, Se 41%"}, {"frequency_cm-1": 43, "symmetry": "Ag", "relative_intensity": null, "raman_active": true, "kinetic_energy": "In 97%"}, {"frequency_cm-1": 45, "symmetry": "Ag", "relative_intensity": null, "raman_active": true, "kinetic_energy": "In 81%"}, {"frequency_cm-1": 47, "symmetry": "Au", "relative_intensity": 9, "raman_active": false, "kinetic_energy": "In 82%"}, {"frequency_cm-1": 49, "symmetry": "Ag", "relative_intensity": null, "raman_active": true, "kinetic_energy": "In 93%"}, {"frequency_cm-1": 52, "symmetry": "Au", "relative_intensity": 3, "raman_active": false, "kinetic_energy": "In 86%"}, {"frequency_cm-1": 56, "symmetry": "Ag", "relative_intensity": null, "raman_active": true, "kinetic_energy": "In 86%"}, {"frequency_cm-1": 65, "symmetry": "Ag", "relative_intensity": null, "raman_active": true, "kinetic_energy": "Se 84%", "motion": "turns Si₂Se₂S₄ groups"}, {"frequency_cm-1": 74, "symmetry": "Ag", "relative_intensity": null, "raman_active": true, "kinetic_energy": "In 82%"}, {"frequency_cm-1": 74, "symmetry": "Au", "relative_intensity": 18, "raman_active": false, "kinetic_energy": "In 49%, Se 26%, S 19%"}, {"frequency_cm-1": 94, "symmetry": "Ag", "relative_intensity": null, "raman_active": true, "kinetic_energy": "Se 63%, In 19%", "motion": "turns Si₂Se₂S₄ groups"}, {"frequency_cm-1": 97, "symmetry": "Au", "relative_intensity": 12, "raman_active": false, "kinetic_energy": "In 55%, Se 33%"}, {"frequency_cm-1": 107, "symmetry": "Au", "relative_intensity": 9, "raman_active": false, "kinetic_energy": "S 45%, Se 31%", "motion": "bends Si₂Se₂S₄ groups"}, {"frequency_cm-1": 110, "symmetry": "Au", "relative_intensity": 9, "raman_active": false, "kinetic_energy": "S 45%, In 25%, Se 18%", "motion": "bends Si₂Se₂S₄ groups"}, {"frequency_cm-1": 119, "symmetry": "Ag", "relative_intensity": null, "raman_active": true, "kinetic_energy": "S 57%, In 23%"}, {"frequency_cm-1": 123, "symmetry": "Ag", "relative_intensity": null, "raman_active": true, "kinetic_energy": "Se 59%, S 27%", "motion": "bends Si₂Se₂S₄ groups"}, {"frequency_cm-1": 154, "symmetry": "Ag", "relative_intensity": null, "raman_active": true, "kinetic_energy": "S 80%", "motion": "bends Si₂Se₂S₄ groups"}, {"frequency_cm-1": 177, "symmetry": "Au", "relative_intensity": 20, "raman_active": false, "kinetic_energy": "S 85%", "motion": "bends Si₂Se₂S₄ groups"}, {"frequency_cm-1": 187, "symmetry": "Au", "relative_intensity": 16, "raman_active": false, "kinetic_energy": "S 76%", "motion": "bends Si₂Se₂S₄ groups"}, {"frequency_cm-1": 199, "symmetry": "Ag", "relative_intensity": null, "raman_active": true, "kinetic_energy": "S 86%", "motion": "bends Si₂Se₂S₄ groups"}, {"frequency_cm-1": 214, "symmetry": "Au", "relative_intensity": 26, "raman_active": false, "kinetic_energy": "S 74%, Se 23%", "motion": "bends Si₂Se₂S₄ groups"}, {"frequency_cm-1": 215, "symmetry": "Ag", "relative_intensity": null, "raman_active": true, "kinetic_energy": "S 70%, Si 27%", "motion": "bends Si₂Se₂S₄ groups"}, {"frequency_cm-1": 234, "symmetry": "Ag", "relative_intensity": null, "raman_active": true, "kinetic_energy": "S 52%, Si 24%, Se 23%", "motion": "bends Si₂Se₂S₄ groups"}, {"frequency_cm-1": 324, "symmetry": "Au", "relative_intensity": 3, "raman_active": false, "kinetic_energy": "S 70%, Se 17%", "motion": "stretches Si–Se"}, {"frequency_cm-1": 370, "symmetry": "Ag", "relative_intensity": null, "raman_active": true, "kinetic_energy": "S 77%, Si 15%", "motion": "stretches Si–Se"}, {"frequency_cm-1": 386, "symmetry": "Ag", "relative_intensity": null, "raman_active": true, "kinetic_energy": "Si 55%, S 45%", "motion": "stretches Si–S antisymmetrically"}, {"frequency_cm-1": 446, "symmetry": "Au", "relative_intensity": 100, "raman_active": false, "kinetic_energy": "Si 73%, S 22%", "motion": "stretches Si–S"}, {"frequency_cm-1": 496, "symmetry": "Ag", "relative_intensity": null, "raman_active": true, "kinetic_energy": "Si 70%, S 24%", "motion": "stretches Si–S symmetrically"}, {"frequency_cm-1": 514, "symmetry": "Au", "relative_intensity": 22, "raman_active": false, "kinetic_energy": "Si 62%, S 38%", "motion": "stretches Si–S"}, {"frequency_cm-1": 528, "symmetry": "Au", "relative_intensity": 71, "raman_active": false, "kinetic_energy": "Si 63%, S 36%", "motion": "stretches Si–S"}, {"frequency_cm-1": 549, "symmetry": "Ag", "relative_intensity": null, "raman_active": true, "kinetic_energy": "Si 66%, S 34%", "motion": "stretches Si–S symmetrically"}]}, "ground_state": {"method": "r²SCAN+rVV10", "program": "dft", "energy_above_hull_meV_per_atom": 107, "magnetic_order": "none"}, "notes_on_the_results": {"notes": ["The Born charges, as means over directions and each element's atoms, are 2.32 for In, 2.38 for Si, −2.56 for Se and −2.23 for S. A line's dipole needn't follow from the mean Born charges, since their principal values run from 1.58 to 2.98 for In, from 1.07 to 3.41 for Si and from −3.29 to −1.32 for S."]}, "run_times": {"this_property": ["r²SCAN+rVV10 finite-difference Γ-point phonons with their ground state (12 atoms, 48 k-points): 5.9 min on 16 vCPUs (Intel Xeon).", "r²SCAN DFPT permittivity and Born charges with their ground state (12 atoms, 48 k-points, 180-point k-mesh for the density and further k-points of its own for the field's response): 3.1 min on 16 vCPUs (Intel Xeon).", "Together these used 2.4 vCPU-hours."]}}